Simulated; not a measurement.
{"formula": "Cu2Ga2SeS3", "space_group": "C2", "property": "point defect", "of": {"defect": "F on S's site", "site": ["S", "4c", 0.2498, 0.2355, 0.2522]}, "method": {"name": "HSE06 supercell at one k-point, with the atoms held where r²SCAN left them after a search in PBEsol, and corrected for its size", "program": "VASP 6.6.1, with our DFT code for the band gap and the permittivities, and pydefect 0.10.1 for the correction", "known_error": "Twenty donors' levels were 0.13 eV from measured ones on average, but the eight deeper than 0.1 eV were 0.3 off and the worst 1.2."}, "notes": ["Only the nearest neighbours are listed, so longer bonds may be left out.", "The remaining notes are on the crystal's structure and ground state.", "r²SCAN puts Cu's and Ag's filled d levels too high, so such a compound's gap is typically 0.6 to 1.1 eV too narrow, and can close."], "values": {"host_band_gap_eV": 1.93, "stable_charges": [1, -1], "transition_levels": [{"charges": "+1/-1", "above_valence_band_eV": 1.32, "below_conduction_band_eV": 0.61}]}, "structure": {"cell": {"a": 11.926, "b": 5.38, "c": 5.397, "beta": 116.67}, "sites": [["Cu", "4c", 0.1324, 0, 0.8679], ["Ga", "4c", 0.1267, 0.4804, 0.3825], ["Se", "2a", 0, 0.7444, 0], ["S", "2b", 0, 0.2353, 0.5], ["S", "4c", 0.2498, 0.2355, 0.2522]], "relaxed_in": "r²SCAN", "starting_structure": "a calculated one from the Open Quantum Materials Database"}, "ground_state": {"method": "r²SCAN", "program": "our DFT code", "energy_above_hull_meV_per_atom": 5, "magnetic_order": "none"}, "notes_on_the_results": {"notes": ["Charges from +1 to −3 were calculated, in a supercell of 48 atoms whose images lie 10.0 Å apart. There, at one mean-value k-point, away from Γ, VASP relaxed 19 defect structures with PBEsol, and then, with r²SCAN, the best at each charge that the defect held. A relaxation stops, often at its first step in the second functional, once it is predicted to gain under 4 meV more in the first or 8 meV in the second, and that gain is counted. One that runs out of steps may have up to 50 meV left. The size correction (after Kumagai and Oba) uses a static permittivity of 9.9 to 10.7 by axis. Of two sites it is on the one that is lowest at a charge of +1, by 0.01 eV in PBEsol. Its other charges were started only there, and on another site its levels may differ.", "VASP then ran HSE06 on four of the defect's structures and on the perfect cell, with the atoms held. Those are the states that were stable in r²SCAN or might become so, and the hybrid hasn't tested any other charge. The valence-band top is the perfect cell's highest level, moved by r²SCAN's step from its k-point to the true top, and the gap of 1.9 eV is HSE06's by our DFT code.", "As the Fermi level rises through the gap, the defect's charge goes from +1 to −1. (+1/−1) lies 1.32 eV above the valence-band top and 0.61 eV below the conduction-band bottom. It takes more than one electron at once (negative U), and there the charge 0 lies 0.34 eV higher.", "Counting from the valence-band top, the study from r²SCAN's energies, in the same gap, has (+1/−1) at 1.27 eV.", "At a charge of +1, it has 2 Ga at 1.99 Å, where S had 2 Cu at 2.29 Å and 2 Ga at 2.31 Å (of which 2 Cu are now 3.40 Å away), and lies 0.8 Å off the site. At a charge of −1, it has 1 Ga at 2.01 Å and 2 Cu at 2.23 Å, where S had 2 Cu at 2.29 Å and 2 Ga at 2.31 Å (of which 1 Ga is now 2.91 Å away), and lies 0.9 Å off the site."]}, "run_times": {"this_property": ["Our DFT code, r²SCAN single point (8 atoms, 60 k-points): 6 s on 4 vCPUs (AMD EPYC).", "Our DFT code, HSE06 single point (8 atoms, 5×5×5 k-mesh): 72 s on 16 vCPUs (AMD EPYC).", "Our DFT code, r²SCAN single point with band energies (8 atoms, 128 k-points, bands at 4 k-points): 9 s on 4 vCPUs (AMD EPYC).", "Our DFT code, r²SCAN DFPT Γ-point phonons, permittivity and Born charges with their ground state (8 atoms, 128 k-points, 432-point k-mesh for the density and further k-points of its own for the field's response): 2.0 min on 16 vCPUs (AMD EPYC).", "pydefect, finite-size charge corrections, 26 runs: 2 to 3 s each on 4 vCPUs (AMD EPYC), summing to 54 s.", "Its runs, timed or not, include those on the perfect crystal, and the semilocal search for the defect's structures."]}}